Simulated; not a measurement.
{"formula": "LaBr3", "space_group": "Cmcm", "property": "spin–orbit splittings at the band edges", "method": {"name": "r²SCAN with spin–orbit coupling", "program": "dft", "known_error": "In our tests on 11 semiconductors with no atom heavier than tellurium, r²SCAN's split-off energies were typically 5% under the measured ones (in Carrier and Wei, arXiv:cond-mat/0403409), while its gaps are usually too narrow, and its spin splittings have had only one test against measurement (Sakano et al., arXiv:1205.3005)."}, "notes": ["The bands, and so the gap, were made self-consistent with spin–orbit coupling, with no atom moved.", "The crystal has an inversion, which with time reversal keeps every level twofold, so no band's spins are split.", "Coordinates of k are in the reciprocal axes of the conventional cell.", "The remaining notes are on the crystal's structure and ground state.", "The gap of a halide in r²SCAN+rVV10 is typically 25 to 35% too narrow, by our tests."], "caution": "Some of these results are doubtful; see the notes after them.", "values": {"r²SCAN_gap_without_the_coupling_eV": 3.21, "r²SCAN_gap_with_the_coupling_eV": 3.1, "valence_top_at": "Γ", "conduction_bottom_at": "zone-boundary point k = (0, 1, 0)", "valence_spin_splitting_meV": 0, "valence_spin_splitting_coefficient_α_eV_Å": 0, "conduction_spin_splitting_meV": 0, "conduction_spin_splitting_coefficient_α_eV_Å": 0}, "measured": ["Measured on LaBr3 (P63/m): band gap 5.9 eV.", "Measured on LaBr3 (P63/m): band gap 5.3 eV."], "structure": {"cell": {"a": 4.258, "b": 12.436, "c": 9.263}, "sites": [["La", "4c", 0, 0.2453, 0.25], ["Br", "4c", 0, 0.5781, 0.25], ["Br", "8f", 0, 0.143, 0.5636]], "relaxed_in": "r²SCAN+rVV10", "starting_structure": "a calculated one from the Alexandria database"}, "ground_state": {"method": "r²SCAN+rVV10", "program": "dft", "energy_above_hull_meV_per_atom": 15, "magnetic_order": "none"}, "notes_on_the_results": {"notes": ["Without the coupling, the valence edge at Γ has three levels within 554 meV. With it, the second pair of levels there lies 298 meV lower than the first, and the third 649 meV lower. The closest fit to one threefold level has a split-off energy of 280 meV. That doesn't count as a value, since levels so far apart may be unrelated, and fit by chance.", "Without the coupling, the conduction edge isn't a threefold level that lies clear of the other bands, so it gets no split-off energy.", "The remaining notes are on the crystal's structure and ground state.", "The crystal lies 15 meV per atom above another structure of this formula, a measured one (COD 1540318) in space group P6_3/m."]}, "run_times": {"this_property": ["r²SCAN single point, 2 runs (8 atoms): 4 s (48 k-points) and 7 s (162 k-points) on 4 vCPUs (Intel Xeon).", "r²SCAN single point with band energies, 2 runs (8 atoms, 48 k-points): 5 s (bands at 8 k-points) and 10 s (bands at 63 k-points) on 4 vCPUs (Intel Xeon).", "r²SCAN+SOC single point with band energies (8 atoms, 48 k-points, with a search for the band edges over many further k-points): 10 s on 16 vCPUs (Intel Xeon).", "Together these used 4.4 vCPU-minutes."]}}